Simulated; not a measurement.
{"formula": "La9Ru4In5", "space_group": "I4/mmm", "property": "phonon-limited electrical resistivity", "method": {"name": "An attempt at harmonic phonons and their coupling to the electrons by linear response in r²SCAN, without spin–orbit coupling", "program": "dft", "known_error": "In our tests, several metals that have been made had an imaginary phonon in PBEsol, and of the 48 that didn't, three had one in r²SCAN."}, "structure": {"cell": {"a": 10.884, "c": 8.368}, "sites": [["La", "2a", 0, 0, 0], ["La", "16n", 0, 0.2788, 0.3011], ["Ru", "8i", 0.3484, 0, 0], ["In", "2b", 0, 0, 0.5], ["In", "8h", 0.2196, 0.2196, 0]], "relaxed_in": "r²SCAN", "starting_structure": "a calculated one from the Open Quantum Materials Database"}, "values": {"resistivity_300K_microohm_cm": null}, "ground_state": {"method": "r²SCAN", "program": "dft", "energy_above_hull_meV_per_atom": 0, "magnetic_order": "none"}, "notes_on_the_results": {"notes": ["No value is given. In r²SCAN it has an imaginary harmonic phonon, of 2.1i meV at Γ. The crystal may distort, or be held by its atoms' own motion, or the functional may be wrong. A mode this small can also come from too few k-points. In that phonon, La has 81% of the atoms' mean square displacement and In 12%. That displacement is 87% along c and 13% in the plane of a and b. Of the mean square motion between La and its nearest neighbours (In and Ru), 1% is along the bonds and the rest across them."]}, "run_times": {"this_property": ["r²SCAN single point (18 atoms, 3×3×3 k-mesh): 13 s on 4 vCPUs (Intel Xeon).", "r²SCAN single point (18 atoms, 192 k-points): 13 s on 16 vCPUs (Intel Xeon).", "r²SCAN relaxation (18 atoms, 96 k-points, 3 steps): 14 s on 16 vCPUs (Intel Xeon).", "r²SCAN DFPT electron–phonon coupling with its ground state, Boltzmann resistivity and Eliashberg equations, completed despite an imaginary phonon (18 atoms, 4×4×4 k-mesh, 2×2×2 q-mesh, 10×10×10 fine k- and q-mesh): 20 min on 60 vCPUs (AMD EPYC).", "Together these used 20 vCPU-hours."]}}